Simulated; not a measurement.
{"formula": "Cs3Rb3NiF8", "space_group": "R-3m", "property": "effective masses", "method": {"name": "r²SCAN+U without spin–orbit coupling or phonons, as the bare bands' conductivity masses, averaged over each edge's carriers at 300 K", "program": "The DFT code and BoltzTraP2 26.3.1"}, "notes": ["A carrier's mass is the harmonic mean over directions.", "The distance to the next band is the least at one k-point, among the states within 0.1 eV of the edge.", "A density-of-states mass is that of one band with both spins which would hold as many carriers.", "The moments are held in their order, which a real crystal may have lost at 300 K. Another order, even of nearly the same energy, can halve or double a heavy mass.", "These masses can depend strongly on the U, and with the same U two codes differed by a quarter in one of our tests. Real carriers in such a crystal may hop as small polarons, which are left out.", "Coordinates of k are in the reciprocal axes of the conventional cell.", "The remaining notes are on the crystal's structure and ground state.", "In our tests on five chlorides and bromides, the gap in r²SCAN with a U was up to 1.5 eV too narrow. We have tested no fluoride, whose gap may be several eV too narrow.", "r²SCAN+U can choose the wrong magnetic order, or give one to a crystal that really has none."], "caution": "Some of these results are doubtful; see the notes after them.", "values": {"electron_mass_mₑ": 0.65, "electron_masses_by_direction_mₑ": {"in the ab plane": 0.61, "along c": 0.75}, "electron_density_of_states_mass_mₑ": 0.5, "effective_density_of_conduction_states_at_300_K_per_cm3": 8.9e+18, "conduction_bottom_at": "Γ", "distance_to_the_next_conduction_band_of_its_spin_eV": 1.23, "distance_to_the_conduction_bottom_of_the_other_spin_eV": 0.03, "hole_mass_mₑ": 12, "hole_masses_by_direction_mₑ": {"in the ab plane": 14, "along c": 9.9}, "hole_density_of_states_mass_mₑ": 15, "effective_density_of_valence_states_at_300_K_per_cm3": 1.4e+21, "valence_top_at": "zone-boundary point k = (0, 0.5, 1)", "distance_to_the_next_valence_band_of_its_spin_eV": 0.0, "distance_to_the_valence_top_of_the_other_spin_eV": 0.22}, "structure": {"cell": {"a": 7.861, "c": 19.955}, "sites": [["Cs", "9d", 0.5, 0, 0.5], ["Rb", "9e", 0.5, 0, 0], ["Ni", "3a", 0, 0, 0], ["F", "6c", 0, 0, 0.2568], ["F", "18h", 0.1254, 0.8746, 0.0589]], "relaxed_in": "r²SCAN+U (U = 2.4 eV on Ni)", "starting_structure": "a calculated one from the Alexandria database"}, "ground_state": {"method": "r²SCAN+U", "program": "dft", "energy_above_hull_meV_per_atom": 59, "magnetic_order": "ferromagnetic", "kind_of_order_is_decided_in_this_method": false}, "notes_on_the_results": {"notes": ["Two bands of one spin meet at the valence top, to within 5 meV.", "A check of the slopes at some points suggests that the interpolation makes the holes about 8% too heavy.", "The remaining notes are on the crystal's structure and ground state.", "The magnetic order is undecided, since the lowest states are too close to rank with confidence. The spins lie 7.9 Å or more apart and hardly couple, so they would be paramagnetic at all but the lowest temperatures."], "on_the_method": {"known_error": "We have no test on magnets or on bands as narrow as its holes', whose masses depend strongly on the functional and the U, and whose real carriers often hop as small polarons."}}, "run_times": {"this_property": ["r²SCAN+U single point with band energies, 5 runs (15 atoms, 128 k-points, spin-polarised): from 17 s (bands at 28 k-points) to 56 s (bands at 320 k-points) on 16 vCPUs (Intel Xeon), summing to 3.1 min.", "BoltzTraP2, band interpolation and Boltzmann transport (15 atoms, 7 bands, 164 irreducible k-points): 5 s on 4 vCPUs (AMD EPYC).", "Together these used 50 vCPU-minutes."]}}